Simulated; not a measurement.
{"subject": "Segregation of Pd to the coincidence interface of Cu(111) with Al-terminated α-Al2O3(0001)", "series": ["Guests at the coincidence interface of Cu(111) with Al-terminated α-Al2O3(0001), in which the guest changes", "Pd at the interfaces of Cu (fcc), in which the other material or the faces that meet changes"], "method": "Plane-wave PAW r²SCAN, at a cutoff of 540 eV, with no spin–orbit coupling, zero-point energy or entropy. The periodic cell has 175 sites and one guest for every 0.72 nm² of the interface, 9.1 Å from its images. Its size is fixed, and its second interface, whose atoms are held, is 15.0 Å away across the Cu. The learned potential PET-MAD proposed forms at the interface from 23 starts. r²SCAN relaxed 7 of those forms, mostly the likeliest to be lowest. The perfect crystal, in a cell of 108 sites, was searched likewise. The starts had the guest both on sites and in holes, and an atom that it replaces goes to the perfect crystal. A guest beside a vacancy wasn't tried, and a large one may lie lower there. Nor was it tried on the sites of the Al2O3 or inside that, where it may lie lower. Relaxations ran to 0.015 eV/Å, looser than the program's default, on 6 k-points with a Gaussian smearing of 0.25 eV. Each energy is a single point on 33 k-points, at a smearing of 0.15 eV, with a search for lower electronic states, extrapolated to no smearing. In those the program solves a few k-points and interpolates to the rest, which isn't its default, and the search's trials take a coarser mesh. The other cells' meshes are about as dense. The other methods are such single points on r²SCAN's lowest structures, scaled to their own volume of Cu: PBEsol (510 eV, lengths × 0.9964) and RPBE (510 eV, lengths × 1.0269). Neighbours are an element's atoms up to 1.25 times as far as its nearest. A segregation energy is a form's energy less that of the guest's lowest form in the perfect crystal, so a negative one means that the interface binds it. Whether the guest would dissolve or precipitate isn't tested.", "known_errors": "In our tests on 6 cases at interfaces, twice the area moved the lowest segregation energy by 0.04 eV on average (8% of the mean size, and at most 0.11 eV), and the change in the work of separation by 0.07 eV on average (8% of the mean size, and at most 0.18 eV). Harder searches on other potentials found a form over 0.05 eV lower, in the bulk or at the interface, in none of 20 random cases, and on the faces in 4 of 20. None of those tests had a compound wire or SiO2. ", "lab_check": "Too few measurements could be compared to pass or fail our segregation energies at interfaces. Against the only one, a loosely measured enthalpy at Al's interface with Al₂O₃, r²SCAN bound the guest too weakly, by 57% of the measured size.", "clean_interface": {"method": "r²SCAN", "surface_cells_of_wire_and_partner": [13, 4], "angle_between_their_shortest_lattice_vectors_deg": 13.9, "wire_strain_percent": 0, "partner_principal_strains_percent": [-4.2, -4.2], "wire_thickness_A": 15.0, "partner_thickness_A": 10.1, "wire_atoms_in_a_full_layer": 13, "wire_atoms_added_at_the_interface": 4, "wires_outer_layers": [{"atoms": 4, "spacing_from_the_partners_first_layer_A": 0.79}, {"atoms": 13, "spacing_from_the_partners_first_layer_A": 2.64}], "pairs_across_the_interface": {"Cu-Al": {"shortest_A": 2.63, "within_3.04_A": {"pairs_per_nm2": 30.6, "mean_A": 2.77}}, "Cu-O": {"shortest_A": 2.0, "within_2.38_A": {"pairs_per_nm2": 16.7, "mean_A": 2.08}}}, "work_of_separation_J_m2": 1.68, "parted_face": "The faces keep the interface's own arrangement or number of atoms, so they aren't both perfect.", "work_of_adhesion_against_a_perfect_face_J_m2": 1.05, "work_of_parting_one_layer_within_the_wire_J_m2": 2.94, "found_by": "learned potentials' searches over translations and the number of the wire's atoms, with the lowest forms relaxed in r²SCAN. The orientation and termination were chosen, and the interface was kept sharp.", "works_between_the_materials": "They're of this form in a slab with the oxide's far face bare, since a second interface raises them."}, "in_the_perfect_crystal": [{"form": "in place of Cu", "r²SCAN": {"site_without_the_guest": {"neighbours": "12 Cu at a mean 2.53 Å", "Voronoi_volume_A3": 11.4}, "guest_to_neighbours_A": {"Cu": [2.57, 2.57, 2.57, 2.57, 2.57, 2.57, 2.57, 2.57, 2.57, 2.57, 2.57, 2.57]}, "guest_Voronoi_volume_A3": 12.0, "largest_move_of_the_host_A": 0.04, "guest_Bader_charge_e": -0.42}}], "at_the_interface": [{"form": "in place of Cu, 1.5 Å from the plane", "such_places_per_nm2": 4.17, "r²SCAN": {"site_without_the_guest": {"neighbours": "10 Cu at a mean 2.55 Å and 1 Al at a mean 2.68 Å", "Voronoi_volume_A3": 12.6}, "guest_to_neighbours_A": {"Al": [2.54], "Cu": [2.55, 2.56, 2.58, 2.58, 2.59, 2.62, 2.65, 2.69, 2.72, 2.72], "O": [3.42, 3.53, 3.82, 4.01]}, "guest_Voronoi_volume_A3": 13.4, "largest_move_of_the_host_A": 0.19, "guest_Bader_charge_e": -0.76, "segregation_energy_eV": -0.38}}, {"form": "in place of Cu, 1.4 Å from the plane", "such_places_per_nm2": 4.17, "r²SCAN": {"site_without_the_guest": {"neighbours": "10 Cu at a mean 2.56 Å, 1 Al at a mean 2.92 Å and 3 O at a mean 3.74 Å", "Voronoi_volume_A3": 13.3}, "guest_to_neighbours_A": {"Cu": [2.52, 2.54, 2.6, 2.62, 2.63, 2.63, 2.67, 2.7, 2.74, 2.74, 2.96], "Al": [2.69], "O": [3.21, 3.73, 3.78]}, "guest_Voronoi_volume_A3": 13.9, "largest_move_of_the_host_A": 0.23, "guest_Bader_charge_e": -0.66, "segregation_energy_eV": -0.27}}, {"form": "in place of Cu, 1.5 Å from the plane (the roomiest site)", "such_places_per_nm2": 1.39, "r²SCAN": {"site_without_the_guest": {"neighbours": "9 Cu at a mean 2.55 Å", "Voronoi_volume_A3": 14.7}, "guest_to_neighbours_A": {"Cu": [2.59, 2.59, 2.59, 2.6, 2.6, 2.6, 2.75, 2.75, 2.75, 3.08, 3.09, 3.11], "O": [3.45, 3.46, 3.46, 4.28, 4.28, 4.3], "Al": [3.53, 3.54, 3.55, 4.03]}, "guest_Voronoi_volume_A3": 15.3, "largest_move_of_the_host_A": 0.07, "guest_Bader_charge_e": -0.27, "segregation_energy_eV": -0.23}}, {"form": "in place of Cu, 3.6 Å from the plane", "such_places_per_nm2": 4.17, "r²SCAN": {"site_without_the_guest": {"neighbours": "12 Cu at a mean 2.54 Å", "Voronoi_volume_A3": 11.6}, "guest_to_neighbours_A": {"Cu": [2.54, 2.56, 2.56, 2.57, 2.57, 2.58, 2.58, 2.6, 2.6, 2.61, 2.63, 2.64]}, "guest_Voronoi_volume_A3": 12.2, "largest_move_of_the_host_A": 0.11, "guest_Bader_charge_e": -0.41, "segregation_energy_eV": -0.08}}, {"form": "in place of Cu, 1.6 Å from the plane", "such_places_per_nm2": 4.17, "r²SCAN": {"site_without_the_guest": {"neighbours": "10 Cu at a mean 2.51 Å and 2 Al at a mean 3.52 Å", "Voronoi_volume_A3": 12.9}, "guest_to_neighbours_A": {"Cu": [2.48, 2.51, 2.55, 2.58, 2.59, 2.6, 2.62, 2.63, 2.63, 2.65], "Al": [3.09, 3.76]}, "guest_Voronoi_volume_A3": 13.9, "largest_move_of_the_host_A": 0.19, "guest_Bader_charge_e": -0.44, "segregation_energy_eV": -0.06}}, {"form": "in place of Cu, 1.7 Å from the plane", "such_places_per_nm2": 4.17, "r²SCAN": {"site_without_the_guest": {"neighbours": "10 Cu at a mean 2.48 Å", "Voronoi_volume_A3": 11.8}, "guest_to_neighbours_A": {"Cu": [2.36, 2.49, 2.5, 2.5, 2.52, 2.54, 2.56, 2.62, 2.63, 2.69], "Al": [3.22]}, "guest_Voronoi_volume_A3": 12.8, "largest_move_of_the_host_A": 0.13, "guest_Bader_charge_e": -0.5, "segregation_energy_eV": 0.11}}, {"form": "in place of Cu, 0.3 Å from the plane, towards the Al2O3 (the tightest site)", "such_places_per_nm2": 1.39, "r²SCAN": {"site_without_the_guest": {"neighbours": "3 O at a mean 2.07 Å, 3 Cu at a mean 2.39 Å and 4 Al at a mean 2.75 Å", "Voronoi_volume_A3": 11.4}, "guest_to_neighbours_A": {"O": [2.24, 2.24, 2.24], "Cu": [2.42, 2.42, 2.42], "Al": [2.77, 2.77, 2.78, 2.94]}, "guest_Voronoi_volume_A3": 12.9, "largest_move_of_the_host_A": 0.16, "guest_Bader_charge_e": -0.11, "segregation_energy_eV": 0.93}}], "lowest_form": {"segregation_energy_eV": {"r²SCAN": -0.38, "PBEsol": -0.34, "RPBE": -0.34}, "agreement": "The methods agree on the sign. In r²SCAN, PBEsol and RPBE the interface binds the guest. They span 0.04 eV, or 11% of the largest."}, "cohesion": {"method": "The cell is parted between its two materials by 13 Å of vacuum, with a dipole correction, and relaxed. The change in the work of separation is the guest's energy on the faces less that in its lowest form at the interface (Rice and Wang's measure), so a positive one strengthens it and a negative one embrittles it. This is ideal brittle parting, with no plasticity, and it matters only as far as the guest gathers there. r²SCAN relaxed 7 of the potential's forms on the faces. The two materials stay joined at the cell's second interface.", "lab_check": "This sort missed its lab check, of the sign of a guest's effect on adhesion. With the guest in the lowest form that counted on either face, r²SCAN (in some cases r²SCAN+rVV10) had the right sign in 12 of 13 cases where it lowers a measured adhesion, and in 6 of 11 where it raises one (3 of 11 before we found values on oxides' faces unsound, and stopped counting them). With the guest kept on the wire's face those were 9 of 13 and 9 of 11. Most of the measurements are loose, and a bare face can be far more reactive than a real one.", "doubts": ["Some of these results are doubtful; see the notes after them."], "with_the_guest_on_the_face_of_the_wire": {"form": "in place of Cu, 1.5 Å beneath the outermost plane of the face of Cu, which is only of adatoms", "r²SCAN": {"site_without_the_guest": {"neighbours": "10 Cu at a mean 2.54 Å", "Voronoi_volume_A3": 15.2}, "guest_to_neighbours_A": {"Cu": [2.57, 2.59, 2.59, 2.61, 2.62, 2.64, 2.68, 2.77, 2.77, 2.78, 2.79]}, "guest_Voronoi_volume_A3": 17.3, "largest_move_of_the_host_A": 0.53, "guest_Bader_charge_e": -0.36, "change_in_work_function_eV": 0.05, "segregation_energy_eV": -0.25}, "change_in_work_of_separation_eV_per_guest": {"r²SCAN": 0.13, "PBEsol": 0.13, "RPBE": 0.17}, "at_this_coverage": {"r²SCAN": {"J_m2": 0.03, "percent_of_the_clean_work": 1.7}}, "agreement": "The methods agree on the sign. In r²SCAN, PBEsol and RPBE it raises the work of this parting, which may not be the easiest. They span 0.04 eV, or 24% of the largest."}, "with_the_guest_on_the_face_of_the_other_material": "No value is given. In this cell a guest there can trade electrons with the wire, through the second interface, which it couldn't once they were parted. ", "notes_on_the_results": {"doubts": ["Relaxed again without the guest, the host of the form on the Cu ends in another form, 0.32 eV below the clean parted cell in r²SCAN. The guest's energies there count from that host. If it takes that form only once the guest has gone, they're too high by as much.", "So its faces are metastable, and the value of a guest that disturbs them is unsure by up to about 0.6 eV."]}}, "structure": {"about": "The lowest form at the interface, relaxed in r²SCAN, in Å, from the guest outwards. The interface is normal to z.", "cell": [[8.849, 2.19, 0.0], [-6.321, 6.569, 0.0], [0.0, 0.0, 25.072]], "atoms": "Pd 0.00 0.00 0.00; Al 0.55 0.26 2.47; Cu 2.52 0.03 -0.39; Cu 1.29 2.20 -0.22; Cu 1.32 -2.22 -0.11; Cu -2.58 -0.04 -0.09; Cu -1.31 2.22 -0.24; Cu -1.44 -1.39 1.69; Cu -1.22 -2.33 -0.37; Cu -1.30 0.70 -2.25; Cu 0.02 -1.48 -2.28; Cu 1.23 0.72 -2.32; Cu -0.07 2.80 1.68; O 0.05 -1.24 3.19; O -0.51 1.44 3.18; Cu -0.01 2.89 -2.29; Cu 3.24 -0.58 1.67; Cu -2.54 -1.49 -2.25; Cu 2.52 -1.51 -2.28; O 2.12 0.59 3.13; O -2.36 -0.49 3.21; Cu -3.74 2.23 -0.34; Cu 3.82 -2.19 -0.11; Cu 2.54 2.87 -2.25; Cu -3.79 0.70 -2.26; Cu 1.23 -3.66 -2.27; Cu -2.52 2.92 -2.31; Cu 3.82 0.72 -2.29; O 2.65 -1.85 3.17; Cu -1.27 -3.72 -2.31; Cu -0.03 1.42 -4.34; Cu -1.28 -0.77 -4.31; Cu 1.25 -0.76 -4.34; O -1.80 -2.91 3.13; O 1.32 3.15 3.16; Al -3.89 -0.83 2.46; Al -1.99 1.02 4.12; Al -0.73 -4.10 2.46; Al 1.17 -2.29 4.12; O -3.12 2.02 3.13; Al -1.35 -1.55 4.46; O 0.82 -3.78 3.17; Cu -5.02 -0.03 -0.12; Cu 5.07 0.00 -0.04; Al 2.43 2.08 4.11; Cu 2.51 1.42 -4.35; Cu -4.67 1.64 1.67; Cu -2.55 1.43 -4.34; Cu -0.02 -2.96 -4.34; Al -0.09 2.82 4.45; Al 3.71 -3.04 2.46; Al 3.07 -0.46 4.45; O -1.00 -0.01 5.37; O 4.49 -0.14 3.19; O 1.57 -0.92 5.37; Cu 5.06 -1.47 -2.21; O 1.07 1.75 5.36; Cu 1.25 3.60 -4.34; Cu 3.78 -0.77 -4.31; Cu -1.28 3.63 -4.33; Cu -3.81 -0.76 -4.33; Cu 2.50 -2.96 -4.35; Cu -2.55 -2.95 -4.33; O -4.95 0.34 3.18; O -0.20 -2.62 5.37; O -1.59 2.37 5.36; Al 0.55 0.27 6.28; O -3.36 0.67 5.37; Cu -0.04 -0.05 -6.40; O -2.85 -2.02 5.37; O 3.42 1.07 5.36; Al -4.52 1.73 4.45; Cu -6.29 2.15 -0.12; O 2.16 -3.30 5.36; O 5.25 -2.69 3.16; Cu 6.36 -2.22 -0.18; Cu -5.08 1.42 -4.32; Cu 1.23 2.14 -6.40; Cu 2.50 -0.05 -6.40; Cu -1.29 2.14 -6.40; Cu -2.56 -0.05 -6.39; Cu 1.23 -2.24 -6.39; Cu -1.30 -2.24 -6.39; O 4.23 -1.53 5.37; Al 5.61 -1.19 4.11; Al -1.98 1.01 6.73; Al 1.18 -2.28 6.73; Al -3.88 -0.82 6.27; Al 2.45 2.10 6.72; Al -0.72 -4.11 6.28; O 0.14 -1.08 7.59; O -0.42 1.31 7.59; Cu 3.76 -2.23 -6.40; Cu -3.83 2.14 -6.40; O 1.94 0.60 7.58; Al 3.71 -3.01 6.28; O -2.49 -0.49 7.58; Cu 5.02 -0.05 -6.38; O -6.02 1.26 5.36; Cu -5.09 -0.05 -6.39; O 2.74 -1.97 7.59; O -1.69 -3.07 7.58; O 1.41 3.29 7.58; O -3.02 2.20 7.58; O 0.67 -3.78 7.59; Cu 1.21 0.68 -8.44; Cu -1.31 0.66 -8.47; Cu -0.04 -1.53 -8.46; O 6.59 -2.21 5.36; Al 5.61 -1.18 6.72; O 4.56 0.01 7.58; Al -1.34 -1.54 8.62; Al 0.56 0.29 8.86; Cu -0.04 2.86 -8.47; Cu 2.48 -1.52 -8.46; Cu -2.57 -1.52 -8.44; O -4.85 0.22 7.58; Al -0.08 2.83 8.63; Al 3.08 -0.45 8.62; Cu 6.29 -2.24 -6.39; Cu 3.74 0.66 -8.44; Cu -6.35 2.14 -6.40; Cu -2.56 2.86 -8.45; Cu 2.49 2.86 -8.47; Cu -3.84 0.67 -8.44; Cu -1.32 -3.72 -8.44; Cu 1.22 -3.71 -8.46; O 5.10 -2.68 7.58; Al -3.87 -0.81 8.84; Al -0.72 -4.10 8.86; O -0.87 -0.17 9.80; Al -4.51 1.74 8.62; Cu 5.01 -1.51 -8.47; O 1.67 -0.74 9.79; O 0.90 1.76 9.78; Al 3.72 -3.01 8.86; O -0.39 -2.62 9.79; O -1.49 2.53 9.78; O -2.76 -1.83 9.76; O -3.54 0.66 9.76; O 3.54 0.92 9.76; Al -1.98 1.00 10.33; Cu 1.19 -0.76 -10.50; Cu -0.08 1.38 -10.52; O 2.27 -3.46 9.79; Al 1.19 -2.27 10.33; Cu -1.31 -0.82 -10.54; O 4.03 -1.54 9.80; Al 2.46 2.11 10.33; Cu 2.46 1.37 -10.50; Cu -2.60 1.41 -10.50; Cu -0.09 -3.03 -10.49; Cu -3.85 -0.80 -10.45; Cu 1.22 3.57 -10.53; Cu 3.70 -0.80 -10.53; Cu -1.32 3.59 -10.52; Cu 2.52 -3.00 -10.50; Cu -2.56 -2.98 -10.50; O -5.92 1.47 9.80; Cu -5.10 1.42 -10.54; Al 5.61 -1.17 10.33; O 6.69 -2.35 9.78; Cu -0.13 -0.10 12.40; Cu 1.19 -2.27 -12.34; Cu 2.41 -0.09 12.40; Cu -1.31 -2.30 12.40; Cu -2.64 -0.05 -12.47; Cu 1.18 2.09 -12.52; Cu -1.35 2.13 -12.52; Cu 3.73 -2.22 12.40; Cu -3.86 2.14 12.40; Cu 5.02 -0.07 -12.47; Cu -5.15 -0.13 -12.47; Cu -6.36 2.07 12.40; Cu 6.27 -2.27 -12.52"}, "run_times": ["relaxations with the learned potential PET-MAD, which propose the guest's sites, 3 runs (108 to 175 atoms): 156 to 446 s each on 16 vCPUs (AMD EPYC, Intel Xeon).", "r²SCAN relaxation, 5 runs (108 to 175 atoms): 102 to 695 s each on 8 vCPUs (AMD EPYC, Intel Xeon).", "r²SCAN single point, with a search for lower electronic states, in the DFT code, 2 runs (108 to 175 atoms): 44 to 92 s each on one H200.", "r²SCAN single point, with a search for lower electronic states, in the DFT code, 9 runs (108 to 175 atoms): 829 to 1,642 s each on 16 vCPUs (AMD EPYC, AMD EPYC 9755, Intel Xeon).", "PBEsol stresses of the perfect crystal, for its lattice, in the DFT code (1 atoms): 4 s on 16 vCPUs (AMD EPYC).", "PBEsol single point, with a search for lower electronic states, in the DFT code, 5 runs (108 to 175 atoms): 25 to 63 s each on one H100.", "PBEsol single point, with a search for lower electronic states, in the DFT code, 3 runs (108 to 175 atoms): 24 to 65 s each on one H200.", "RPBE stresses of the perfect crystal, for its lattice, in the DFT code (1 atoms): 5 s on 16 vCPUs (AMD EPYC).", "RPBE single point, with a search for lower electronic states, in the DFT code, 6 runs (108 to 175 atoms): 24 to 58 s each on one H100.", "RPBE single point, with a search for lower electronic states, in the DFT code, 2 runs (108 to 175 atoms): 30 to 33 s each on one H200.", "r²SCAN relaxation, 19 runs (175 to 176 atoms): 173 to 1,755 s each on 16 vCPUs (AMD EPYC, AMD EPYC 9755, Intel Xeon, Intel Xeon 6975P-C).", "PBEsol single point, with a search for lower electronic states, in the DFT code (175 atoms): 619 s on 16 vCPUs (AMD EPYC).", "RPBE single point, with a search for lower electronic states, in the DFT code (175 atoms): 903 s on 16 vCPUs (Intel Xeon).", "r²SCAN relaxation (175 atoms): 19 s on one H200.", "r²SCAN single point, with a search for lower electronic states, in the DFT code, 4 runs (175 atoms): 90 to 97 s each on one H100."]}